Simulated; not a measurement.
{"formula": "Li8USe6", "space_group": "R-3", "property": "orbital make-up of the electronic states", "method": {"name": "r²SCAN, with Löwdin's projections of the states", "program": "our DFT code", "known_error": "In our tests on 61 crystals, our DFT code and VASP agreed within 0.05 eV on a centre and 1 point on a share nine times in ten, but another choice of orbitals often changes a share by 10 to 60% of itself, and typically moves a centre by 0.1 eV, or by 0.3 for an early metal's d and 0.7 for a metal's p."}, "notes": ["Our DFT code projects the states on free atoms' orbitals, made orthogonal by Löwdin's method, and our own script averages over energy, so counts and shares are approximate.", "A shell's centre is the mean energy of the middle 80% of its filled states, over all its element's atoms, and its marks are the means around their 10% and 90% points. Its count includes its share of the bonds, so a formally empty shell has one too.", "Energies are from the valence-band top, and states are counted down to −12 eV, or −17 for U 6d and Se 4p. A shell may have gaps between its marks, so its centre is a mean and needn't be a level. Weight in a distant band can pull a mark far out, and the centre too.", "In reality the 5f states of U are much changed by spin–orbit coupling and by correlation, which are left out, so their figures are only a rough guide.", "The shares of the highest filled and the lowest empty state are means over any states that are degenerate with them. Those within 0.3 eV can differ, since a flatter band nearby can outweigh that state.", "The rest of the states lies in shells that aren't named, such as most elements' outer s, or in no orbital, as between the atoms. Most metals' empty p shells aren't projected on, so their neighbours' counts and shares take in part of that weight.", "The d shell of U is wide enough to take in part of the neighbours' states, so its weight in the filled states can be too high.", "These states are calculated without spin–orbit coupling, which would split Se 4p.", "The remaining notes are on the crystal's structure and ground state.", "A partly filled 5f shell has several states in r²SCAN, and a calculation can end in one that is up to 0.1 eV per atom above the lowest, with another gap and another ranking of the magnetic orders.", "The ground state's moments on uranium are the spins alone, without the orbital moments that spin–orbit coupling brings. The real moments on uranium, and their order, may be quite different, or they may vanish.", "r²SCAN puts the filled 5f levels of uranium too high and the empty ones too low, so the real gap may be much wider than r²SCAN's.", "With spin–orbit coupling a gap in r²SCAN is usually too narrow, so it needn't be nearer the real one than the gap without.", "r²SCAN can choose the wrong magnetic order, or give one to a crystal that really has none."], "caution": "The crystal's structure or ground state is in some doubt; see the notes after the results.", "structure": {"cell": {"a": 7.186, "c": 20.177}, "sites": [["Li", "6c", 0, 0, 0.3364], ["Li", "18f", 0.0071, 0.3486, 0.8769], ["U", "3a", 0, 0, 0], ["Se", "18f", 0.0047, 0.3271, 0.0809]], "relaxed_in": "r²SCAN", "starting_structure": "a calculated one from the Alexandria database"}, "values": {"filled_shells": {"U 6d": {"electrons_per_atom": 2.4, "centre_eV": null, "lower_mark_eV": null, "upper_mark_eV": -2.0}, "U 5f": {"electrons_per_atom": 2.7, "centre_eV": -0.67, "lower_mark_eV": -2.0, "upper_mark_eV": 0.0}, "Se 4p": {"electrons_per_atom": 5.1, "centre_eV": -2.21, "lower_mark_eV": -3.4, "upper_mark_eV": -1.2}}, "shares_within_0.3_eV_of_the_valence_band_top_percent": {"U 5f": 85, "Se 4p": 13, "the rest": 2}, "shares_within_0.3_eV_of_the_conduction_band_bottom_percent": {"U 5f": 82, "Se 4p": 14, "the rest": 4}, "shares_of_the_highest_filled_state_percent": {"U 5f": 87, "Se 4p": 12, "the rest": 1}, "shares_of_the_lowest_empty_state_percent": {"U 5f": 84, "Se 4p": 12, "the rest": 4}}, "ground_state": {"method": "r²SCAN", "program": "our DFT code", "energy_above_hull_meV_per_atom": 9, "magnetic_order": "antiferromagnetic", "kind_of_order_is_decided_in_this_method": false}, "notes_on_the_results": {"notes": ["Part of U 6d lies far down, among the s bands, which pull its lower mark down to −12.3 eV, and can pull its centre too, which comes out at −4.10 eV, so neither is given as a value.", "The remaining notes are on the crystal's structure and ground state.", "The magnetic order is undecided, since the states that were compared may fill their orbitals differently.", "In its magnetic order, a distortion strains the crystal by up to 0.2%, which is averaged out in the structure that is given.", "The ground state's band edges weren't searched for again with spin–orbit coupling, so its gap with that may be too wide."]}, "run_times": {"this_property": ["Our DFT code, r²SCAN single point with density of states (30 atoms, 48 k-points, 336-point k-mesh for the density of states, spin-polarised): 8.9 min on 16 vCPUs (Intel Xeon)."]}}